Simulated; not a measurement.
{"formula": "Cs3AlTe3", "space_group": "P2_1/c", "property": "band gap", "method": {"name": "HSE06, without phonons or spin–orbit coupling, but for the values that name the coupling", "program": "dft", "known_error": "In our tests on 150 semiconductors to which it gave 1 to 4 eV, HSE06 missed the measured gap by 0.3 eV on average, and was up to about 1 eV too narrow in ionic ones."}, "notes": ["The change that spin–orbit coupling makes to the gap is from HSE06 made self-consistent with it.", "HSE06's band edges weren't searched for again with the coupling, so its gap with that may really be narrower.", "In our tests on 16 gaps under 4 eV, HSE06 with the coupling was 0.2 eV narrower than measured on average, and it can be 1 eV narrower in an ionic crystal.", "Coordinates of k are in the reciprocal axes of the conventional cell."], "caution": "The crystal's structure or ground state is in some doubt; see the notes after the results.", "structure": {"cell": {"a": 9.04, "b": 14.28, "c": 11.875, "beta": 125.96}, "sites": [["Cs", "4e", 0.1239, 0.1232, 0.4896], ["Cs", "4e", 0.1445, 0.0825, 0.8861], ["Cs", "4e", 0.3795, 0.6853, 0.5879], ["Al", "4e", 0.4304, 0.0602, 0.3401], ["Te", "4e", 0.1405, 0.1659, 0.1925], ["Te", "4e", 0.3595, 0.6099, 0.8887], ["Te", "4e", 0.3865, 0.5634, 0.2656]], "relaxed_in": "r²SCAN+rVV10", "starting_structure": "a measured one from the Crystallography Open Database"}, "values": {"band_gap_eV": 3.07, "gap_type": "indirect", "valence_top_at": "zone-boundary point k = (0, 0, 0.5)", "conduction_bottom_at": "Γ", "least_direct_gap_eV": 3.14, "least_direct_gap_at": "Γ", "band_gap_with_spin_orbit_eV": 2.94, "least_direct_gap_with_spin_orbit_eV": 2.99}, "ground_state": {"method": "r²SCAN+rVV10", "program": "dft", "energy_above_hull_meV_per_atom": 0, "band_gap_eV": 2.63, "band_gap_with_spin_orbit_eV": 2.53, "magnetic_order": "none"}, "notes_on_the_results": {"notes": ["The remaining notes are on the crystal's structure and ground state.", "The ground state's band edges weren't searched for again with spin–orbit coupling, so its gap with that may be too wide."]}, "run_times": {"this_property": ["HSE06 single point with band energies, 2 runs (28 atoms, 4 k-points): 35 s (bands at 1 k-point) and 53 s (bands at 7 k-points) on 32 vCPUs (AMD EPYC).", "HSE06+SOC single point with band energies (28 atoms, 4 k-points, bands at 1 k-point): 2.6 min on 32 vCPUs (AMD EPYC).", "Together these used 2.2 vCPU-hours."]}}